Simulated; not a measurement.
{"material": "Pd(111) on YTaO₄(010) (M′-fergusonite structure)", "family": "metal films on oxides and halides", "design": {"metal": "Pd(111)", "substrate": "YTaO4(010)"}, "interface": "Pd(111) on YTaO₄(010) (M′-fergusonite structure)", "metal_structure": "fcc", "model": "A clean film on a clean face, at 0 K. It is strained to a common cell with at least six of its atoms to a layer, and never to a smaller one or a multiple of that, even where the two lattices match, so it usually meets the face at many different sites. The work of adhesion is the work to part them, or twice the metal's surface energy if that is less. The contact angle follows from it by the Young–Dupré equation.", "method": "r²SCAN+rVV10 with PAW at 450 eV, in the DFT code. The learned potential PET-MAD searched for the face's reconstruction and the film's placing, and DFT relaxed the lowest that it found, with the ceramic's lower half held and the film's outer layers rigid. There is no dipole correction. Each material's crystal and surface energy, and an insulator's band edges, were calculated once beforehand, and aren't among this design's timed runs.", "check_against_measurements": {"summary": "The work of adhesion was compared with published wetting, mostly read at second hand (Harding 1970, Ogino 1973, Li 1992, Gladkikh 2015, and others). Nearly all is of liquid drops, whose works were divided by 0.78, the median ratio of the liquids' measured tensions to the calculated surface energies. On 46 pairs, changes were 0.73 J/m² off, against 0.84 for predicting none, but changes of substrate alone were no better than predicting none, and Fe, Co and Ni on silica came out about 1 J/m² too low. So the least change is supported only for a change of metal. A single contact angle, fitted to all pairs, does better, at 0.60. Pairs that reacted in the laboratory were left out, though some are allowed here, such as Ti on MgO. The angle was not scored, and the height and the barrier are unchecked. Three pairs that were found later, on Y₂O₃ and BaTiO₃, were missed by 0.4 to 0.6 J/m², and leave those figures nearly as they are. Only 16 of the listed crystals were compared, so the rest are unchecked, as are films of Sb, Bi and compounds.", "properties": {"work of adhesion": {"bar": "missed, with an error in a change of 0.73 J/m² where at most 0.45 was allowed, and 73% of signs right where 80% were needed", "least_change_taken_as_resolved": "0.8 J/m²"}}, "failed": {"a work of adhesion's change between two substrates": "an error in a change of 0.68 J/m², against a bar of 0.45 and 0.60 for predicting no change"}}, "known_limit": "The work to part is the strained film's, while the metal's surface energy is the unstrained one. The contact angle, the cap on the work of adhesion and any interface energy therefore mix the two, and may be biased where the strain changes the film's area by over 5%, as it does in this cell. The size of that bias wasn't calculated.", "warnings": ["There is no Hubbard U, and no spin unless the metal is a magnet, so electrons that pass to the oxide's cations are poorly described."], "work_of_adhesion_J_per_m2": 0.8, "work_to_part_J_per_m2": 0.8, "work_to_part_before_sides_relax_J_per_m2": 0.91, "work_to_part_by_PET_MAD_J_per_m2": 0.47, "given_back_as_sides_relax_J_per_m2": {"film": 0.01, "ceramic": 0.1}, "contact_angle_degrees": 125, "metal_surface_energy_J_per_m2": 1.89, "ceramic_surface_energy_mean_of_both_faces_J_per_m2": 1.03, "first_layer_above_highest_ceramic_atom_angstrom": 2.19, "first_layer_to_nearest_ceramic_atom": {"Pd–O": {"least_angstrom": 2.21, "mean_angstrom": 2.65, "film_atoms": 13, "film_atoms_near_the_least": 6, "near_means_within_angstrom": 0.35}, "Pd–Y": {"least_angstrom": 2.97, "mean_angstrom": 3.64, "film_atoms": 13, "film_atoms_near_the_least": 3, "near_means_within_angstrom": 0.35}, "Pd–Ta": {"least_angstrom": 3.57, "mean_angstrom": 3.95, "film_atoms": 13, "film_atoms_near_the_least": 7, "near_means_within_angstrom": 0.35}}, "in_the_top_angstrom_of_a_cell_of_the_bare_face": "2 O and 1 Y", "area_angstrom2": 80.5, "film_principal_strains": [0.0038, -0.0594], "angle_as_laid_between_film_shortest_in_plane_bond_and_face_shortest_repeat_degrees": 8.5, "k_mesh": [4, 2, 1], "electron_barrier_with_HSE06_edges_eV": 1.82, "ceramic_HSE06_gap_on_its_mesh_eV": 5.75, "barrier_range_over_the_middle_atoms_eV": 0.18, "barrier_definition": "The bulk's HSE06 conduction edge, lined up on the electrostatic potential at the slab's middle atoms, less the slab's r²SCAN+rVV10 Fermi level. The range is the span of those atoms' line-ups. That span is between single sites of a thin, relaxed slab, and isn't the mean's error. In 173 test designs the innermost atoms alone moved the mean by at most about 0.25 eV.", "bulk_HSE06_and_r2SCAN_edges_seconds_on_16_CPUs": 59, "crystals": ["YTaO₄ is indexed in P2/c, with a = 5.103 Å, b = 5.430 Å, c = 5.291 Å, β = 96.4°, as DFT relaxed it. It started from the Crystallography Open Database's entry 1535553, which PET-MAD relaxed first."], "structure_relaxed_by_PET_MAD": {"cell_angstrom": [[-4.72, -5.071, 0.0], [6.434, -10.141, 0.0], [0.0, 0.0, 30.058]], "elements": ["O", "O", "O", "O", "O", "O", "Y", "Y", "Y", "Ta", "Ta", "Ta", "O", "O", "O", "O", "O", "O", "O", "O", "O", "O", "O", "O", "Ta", "Ta", "Ta", "Y", "Y", "Y", "O", "O", "O", "O", "O", "O", "O", "O", "O", "O", "O", "O", "Y", "Y", "Y", "Ta", "Ta", "Ta", "O", "O", "O", "O", "O", "O", "O", "O", "O", "O", "O", "O", "Ta", "Ta", "Ta", "Y", "Y", "Y", "O", "O", "O", "O", "O", "O", "Pd", "Pd", "Pd", "Pd", "Pd", "Pd", "Pd", "Pd", "Pd", "Pd", "Pd", "Pd", "Pd", "Pd", "Pd", "Pd", "Pd", "Pd", "Pd", "Pd", "Pd", "Pd", "Pd", "Pd", "Pd", "Pd", "Pd", "Pd", "Pd", "Pd", "Pd", "Pd", "Pd", "Pd", "Pd", "Pd", "Pd", "Pd", "Pd", "Pd", "Pd", "Pd", "Pd", "Pd", "Pd", "Pd", "Pd", "Pd", "Pd", "Pd", "Pd", "Pd"], "positions_angstrom": [[-1.434, -8.698, 5.5], [-2.006, -3.627, 5.5], [3.857, -8.698, 5.5], [0.503, -6.514, 5.5], [-0.068, -1.444, 5.5], [1.075, -11.585, 5.5], [1.894, -5.071, 6.436], [-3.397, -5.071, 6.436], [2.466, -10.142, 6.436], [-0.466, -7.606, 6.614], [-1.037, -2.536, 6.614], [4.826, -7.606, 6.614], [0.927, -8.824, 7.355], [0.355, -3.753, 7.355], [1.498, -13.894, 7.355], [-1.858, -6.388, 7.354], [4.005, -11.459, 7.354], [3.434, -6.388, 7.354], [0.199, -1.368, 8.155], [1.342, -11.51, 8.155], [0.771, -6.439, 8.155], [-1.702, -8.773, 8.156], [-2.273, -3.702, 8.156], [3.59, -8.773, 8.156], [1.609, -2.535, 8.85], [2.752, -12.676, 8.85], [2.18, -7.606, 8.85], [-0.18, -10.141, 9.198], [-0.751, -5.071, 9.198], [5.112, -10.141, 9.198], [-2.448, -6.348, 10.042], [3.414, -11.418, 10.042], [2.843, -6.348, 10.042], [0.946, -3.794, 10.042], [2.089, -13.935, 10.042], [1.518, -8.864, 10.042], [-1.134, -8.887, 11.022], [-1.698, -3.801, 10.976], [4.152, -8.862, 11.002], [0.196, -6.352, 11.006], [-0.382, -1.265, 10.986], [0.777, -11.402, 11.021], [1.886, -5.075, 11.778], [-3.397, -5.073, 11.767], [2.465, -10.136, 11.785], [-0.47, -7.612, 12.189], [-1.044, -2.533, 12.157], [4.827, -7.61, 12.181], [0.972, -8.76, 12.909], [0.397, -3.683, 12.865], [1.542, -13.828, 12.863], [-1.916, -6.468, 12.875], [3.95, -11.526, 12.884], [3.394, -6.445, 12.889], [0.167, -1.323, 13.646], [1.339, -11.474, 13.735], [0.735, -6.397, 13.666], [-1.68, -8.793, 13.741], [-2.283, -3.783, 13.603], [3.629, -8.799, 13.682], [1.58, -2.525, 14.345], [2.752, -12.722, 14.324], [2.196, -7.571, 14.317], [-0.149, -10.115, 14.754], [-0.78, -5.074, 14.644], [5.083, -10.18, 14.687], [-2.351, -6.384, 15.516], [3.785, -11.774, 15.543], [2.934, -6.359, 15.514], [0.653, -3.629, 15.516], [1.899, -13.882, 15.507], [1.466, -8.769, 15.536], [3.938, -21.162, 17.632], [3.794, -23.904, 17.671], [1.812, -16.826, 17.723], [1.748, -19.552, 17.591], [1.615, -22.318, 17.67], [6.221, -19.989, 17.717], [-0.308, -12.578, 17.669], [-0.405, -15.273, 17.68], [-0.481, -17.992, 17.617], [4.144, -15.702, 17.612], [4.053, -18.427, 17.756], [1.99, -11.382, 17.694], [1.922, -14.102, 17.672], [4.668, -19.782, 20.026], [4.562, -22.511, 19.994], [2.56, -15.469, 19.989], [2.455, -18.21, 20.039], [2.362, -20.93, 19.94], [2.248, -23.667, 20.028], [0.448, -11.204, 20.019], [0.347, -13.925, 19.99], [0.247, -16.651, 20.018], [0.148, -19.379, 19.883], [4.77, -17.03, 20.022], [-1.97, -15.082, 20.008], [2.663, -12.751, 20.013], [5.424, -18.415, 22.311], [5.325, -21.146, 22.311], [3.312, -14.125, 22.311], [3.213, -16.855, 22.311], [3.114, -19.585, 22.311], [3.014, -22.316, 22.311], [1.201, -9.834, 22.311], [1.101, -12.564, 22.311], [1.002, -15.295, 22.311], [0.903, -18.025, 22.311], [0.804, -20.755, 22.311], [-1.209, -13.735, 22.311], [-1.308, -16.465, 22.311], [3.818, -21.016, 24.558], [3.718, -23.746, 24.558], [1.706, -16.725, 24.558], [1.607, -19.455, 24.558], [1.508, -22.186, 24.558], [6.128, -19.845, 24.558], [-0.406, -12.434, 24.558], [-0.505, -15.165, 24.558], [-0.604, -17.895, 24.558], [4.016, -15.555, 24.558], [3.917, -18.285, 24.558], [1.905, -11.264, 24.558], [1.805, -13.995, 24.558]]}, "structure_relaxed_by_DFT": {"cell_angstrom": [[-4.72, -5.071, 0.0], [6.434, -10.141, 0.0], [0.0, 0.0, 30.058]], "elements": ["O", "O", "O", "O", "O", "O", "Y", "Y", "Y", "Ta", "Ta", "Ta", "O", "O", "O", "O", "O", "O", "O", "O", "O", "O", "O", "O", "Ta", "Ta", "Ta", "Y", "Y", "Y", "O", "O", "O", "O", "O", "O", "O", "O", "O", "O", "O", "O", "Y", "Y", "Y", "Ta", "Ta", "Ta", "O", "O", "O", "O", "O", "O", "O", "O", "O", "O", "O", "O", "Ta", "Ta", "Ta", "Y", "Y", "Y", "O", "O", "O", "O", "O", "O", "Pd", "Pd", "Pd", "Pd", "Pd", "Pd", "Pd", "Pd", "Pd", "Pd", "Pd", "Pd", "Pd", "Pd", "Pd", "Pd", "Pd", "Pd", "Pd", "Pd", "Pd", "Pd", "Pd", "Pd", "Pd", "Pd", "Pd", "Pd", "Pd", "Pd", "Pd", "Pd", "Pd", "Pd", "Pd", "Pd", "Pd", "Pd", "Pd", "Pd", "Pd", "Pd", "Pd", "Pd", "Pd", "Pd", "Pd", "Pd", "Pd", "Pd", "Pd", "Pd"], "positions_angstrom": [[-1.434, -8.698, 5.5], [-2.006, -3.627, 5.5], [3.857, -8.698, 5.5], [0.503, -6.514, 5.5], [-0.068, -1.444, 5.5], [1.075, -11.585, 5.5], [1.894, -5.071, 6.436], [-3.397, -5.071, 6.436], [2.466, -10.142, 6.436], [-0.466, -7.606, 6.614], [-1.037, -2.536, 6.614], [4.826, -7.606, 6.614], [0.927, -8.824, 7.355], [0.355, -3.753, 7.355], [1.498, -13.894, 7.355], [-1.858, -6.388, 7.354], [4.005, -11.459, 7.354], [3.434, -6.388, 7.354], [0.199, -1.368, 8.155], [1.342, -11.51, 8.155], [0.771, -6.439, 8.155], [-1.702, -8.773, 8.156], [-2.273, -3.702, 8.156], [3.59, -8.773, 8.156], [1.609, -2.535, 8.85], [2.752, -12.676, 8.85], [2.18, -7.606, 8.85], [-0.18, -10.141, 9.198], [-0.751, -5.071, 9.198], [5.112, -10.141, 9.198], [-2.448, -6.348, 10.042], [3.414, -11.418, 10.042], [2.843, -6.348, 10.042], [0.946, -3.794, 10.042], [2.089, -13.935, 10.042], [1.518, -8.864, 10.042], [-1.134, -8.882, 10.989], [-1.702, -3.801, 10.956], [4.152, -8.866, 10.977], [0.202, -6.352, 10.98], [-0.375, -1.272, 10.961], [0.779, -11.408, 10.99], [1.892, -5.076, 11.786], [-3.394, -5.076, 11.776], [2.465, -10.141, 11.792], [-0.468, -7.613, 12.173], [-1.042, -2.535, 12.149], [4.83, -7.613, 12.17], [0.981, -8.759, 12.861], [0.407, -3.685, 12.826], [1.556, -13.83, 12.826], [-1.921, -6.473, 12.833], [3.943, -11.535, 12.837], [3.381, -6.459, 12.838], [0.156, -1.33, 13.622], [1.321, -11.48, 13.694], [0.722, -6.406, 13.646], [-1.67, -8.805, 13.694], [-2.26, -3.779, 13.594], [3.648, -8.801, 13.658], [1.582, -2.538, 14.31], [2.754, -12.718, 14.296], [2.197, -7.582, 14.291], [-0.151, -10.118, 14.736], [-0.777, -5.084, 14.649], [5.095, -10.174, 14.691], [-2.326, -6.418, 15.47], [3.752, -11.726, 15.488], [2.96, -6.383, 15.47], [0.65, -3.631, 15.47], [1.904, -13.869, 15.473], [1.442, -8.768, 15.488], [3.967, -21.158, 17.645], [3.823, -23.896, 17.682], [1.824, -16.835, 17.716], [1.768, -19.567, 17.611], [1.64, -22.31, 17.676], [6.25, -19.984, 17.691], [-0.273, -12.573, 17.675], [-0.38, -15.274, 17.674], [-0.46, -18.009, 17.645], [4.157, -15.707, 17.622], [4.073, -18.428, 17.758], [2.024, -11.38, 17.704], [1.946, -14.108, 17.673], [4.676, -19.773, 20.012], [4.569, -22.498, 19.985], [2.565, -15.46, 19.979], [2.46, -18.202, 20.019], [2.366, -20.922, 19.944], [2.254, -23.656, 20.014], [0.453, -11.192, 20.001], [0.354, -13.914, 19.989], [0.251, -16.64, 20.009], [0.156, -19.372, 19.908], [4.772, -17.019, 20.016], [-1.964, -15.072, 20.002], [2.668, -12.743, 20.002], [5.414, -18.399, 22.295], [5.315, -21.129, 22.295], [3.302, -14.108, 22.295], [3.203, -16.839, 22.295], [3.104, -19.569, 22.295], [3.004, -22.299, 22.295], [1.191, -9.818, 22.295], [1.091, -12.548, 22.295], [0.992, -15.278, 22.295], [0.893, -18.009, 22.295], [0.794, -20.739, 22.295], [-1.219, -13.718, 22.295], [-1.318, -16.449, 22.295], [3.808, -20.999, 24.542], [3.708, -23.73, 24.542], [1.696, -16.709, 24.542], [1.597, -19.439, 24.542], [1.498, -22.169, 24.542], [6.118, -19.829, 24.542], [-0.416, -12.418, 24.542], [-0.515, -15.148, 24.542], [-0.614, -17.879, 24.542], [4.006, -15.539, 24.542], [3.907, -18.269, 24.542], [1.895, -11.248, 24.542], [1.795, -13.978, 24.542]]}, "run_times": ["search of a film's placings with PET-MAD (124 atoms): 147 s on 16 vCPUs (AMD EPYC).", "r²SCAN+rVV10 relaxation of a slab, 5 runs (52 to 124 atoms): 29 to 250 s each on 16 vCPUs (AMD EPYC).", "r²SCAN+rVV10 levels of a slab (124 atoms): 110 s on 16 vCPUs (AMD EPYC)."]}